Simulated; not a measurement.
{"formula": "CuZn", "space_group": "Pm-3m", "property": "relaxed structure and ground state", "method": {"name": "r²SCAN+D4", "program": "dft", "in_general": "The crystal is relaxed with density functional theory in a plane-wave PAW code, using r²SCAN+D4, with spin. That is r²SCAN, a meta-GGA functional, with the D4 correction for dispersion forces. DFT starts from a learned potential's guess (PET-MAD or PET-OMat) where that lies near the starting structure, and from the starting structure too where the guess goes far. A few collinear magnetic orders are tried wherever a moment survives, and the relaxation keeps the starting symmetry unless such an order lowers it. All this is at 0 K, for perfectly ordered crystals, without zero-point energy, spin–orbit coupling or a Hubbard U. D4 adds an attraction between pairs of atoms, whose strength goes by their elements, their numbers of neighbours and their estimated charges, and a term for triples. For many elements the pairs' strength can change abruptly with the number of neighbours, which put steps of up to 40 meV per atom in the energies of their measured crystals as we scaled the cells. Such steps turned up with Be, Na, Mg, K, Ca, Cr, Mn, Fe, Co, Ni, Rb, Sr, Tc, Ru, Pd, In, Sn, Cs, Ba, Eu, Re, Os, Tl and Pb, though seldom with some of them. Smaller ones, of up to about 7 meV per atom, also turned up with some of the other elements, most often Mo and W."}, "structure": {"cell": {"a": 2.906}, "sites": [["Cu", "1a", 0, 0, 0], ["Zn", "1b", 0.5, 0.5, 0.5]], "relaxed_in": "r²SCAN+D4", "starting_structure": "a measured one from the Crystallography Open Database", "before_relaxation": {"space_group": "Pm-3m", "cell": {"a": 2.945}, "sites": [["Cu", "1a", 0, 0, 0], ["Zn", "1b", 0.5, 0.5, 0.5]]}}, "values": {"volume_Å3_per_atom": 12.27, "density_g_per_cm3": 8.72, "formation_energy_eV_per_atom": -0.109, "band_gap_eV": 0.0, "magnetic_order": "none"}, "measured": ["Measured at an unlisted temperature: a = 2.945 Å (Wyckoff, Crystal Structures, volume 1, 1963; COD 9008814). The relaxed volume is 3.9% smaller."], "notes_on_the_results": {"notes": ["Relaxed CuZn: space group Pm-3m, 2 atoms in the primitive cell, 12.27 Å³ per atom, 8.72 g/cm³", "Neighbours: Cu has 8 Zn at 2.52 Å and 6 Cu at 2.91 Å. Zn has 8 Cu at 2.52 Å and 6 Zn at 2.91 Å.", "Formation energy: −0.109 eV per atom, from fcc Cu (space group Fm-3m) and hcp Zn (space group P6_3/mmc).", "Magnetism: no moments. No lower state came from starting with parallel spins.", "Band gap (r²SCAN+D4): none, so it is a metal. The density of states at the Fermi level, averaged over about 0.1 eV, is 0.23 per eV per atom."]}, "run_times": {"this_calculation": ["r²SCAN+D4 single point, 4 runs (2 atoms): from 1 s (2,000 k-points, light settings) to 6 s (2,000 k-points, spin-polarised, light settings) on 4 vCPUs, summing to 13 s.", "r²SCAN+D4 relaxation, 2 runs (2 atoms, 4 steps): 7 s (3,456 k-points) and 9 s (8,788 k-points) on 4 vCPUs (AMD EPYC).", "r²SCAN+D4 single point with band energies (2 atoms, 2,048 k-points, bands at 288 k-points): 4 s on 4 vCPUs (AMD EPYC).", "Together these used 2.2 vCPU-minutes."]}}